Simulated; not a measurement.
{"film": "TiN", "face": "TiN(100)", "precursor": "Ti(N(CH3)2)3Cp", "co_reactants": ["NH3", "H2"], "abbreviations": {"CpH": "cyclopentadiene, C5H6", "Cp": "cyclopentadienyl, C5H5"}, "about": "A calculated cycle of thermal atomic layer deposition (ALD), in growth on one face of the film itself, so it says nothing of nucleation on another material. Its values are calculated, and use a measurement only where they say so. The precursor and the process may never have been tried, and volatility wasn't calculated. * marks an adsorbed species, (g) a gas and (s) a solid. Formulas show which atoms are joined, and no multiple bonds.", "caveat": "In rev-vdW-DF2's tests of this slab with Cl, CO and an adatom, a finer k-mesh than the energies' moved an energy of adsorption by up to 0.03 eV (1.4%), a wider cell (where the site was the same) by 0.010 eV (0.5%), and more held layers by 0.12 eV (6.2%), where the percentages are of those energies' mean size. Its low work function can bring the program's warning of density in the vacuum, but 7.5 Å more vacuum moved the energies of NH₃, NH₂ and Br by under 0.001 eV (0.1% of their binding). Vibrations are taken on a rigid slab, so by the reduced mass the stretch of a bond to one of its N, other than H's, can be a quarter or more too low.", "series": ["Thermal ALD on TiN(100) with NH3 and then H2, in which the metal's precursor changes", "Thermal ALD on TiN(100) from Ti(N(CH3)2)3Cp, in which the co-reactant changes", "Thermal ALD from Ti(N(CH3)2)3Cp and NH3 and then H2, in which the film or its face changes"], "conditions": "Ti(N(CH3)2)3Cp at 10 Pa for 2 s, then NH3 at 100 Pa for 10 s, then H2 at 100 Pa for 10 s, each followed by 5 s in vacuum.", "method": {"slab": "The slab was cut from the crystal at rev-vdW-DF2's lattice (a = 4.230 Å), and is 6.4 Å thick, with its lowest 50% of atoms held and N and Ti outermost. In rev-vdW-DF2 it had the lowest surface energy of 6 endings with the film's own formula, of 6 low-index faces that aren't polar, each in its smallest cell.", "dft": "Plane-wave PAW DFT in our DFT code. Each adsorbed fragment and each step was calculated alone on a slab about 11 to 14 Å wide. Learned potentials proposed poses and paths, and rev-vdW-DF2 gave the structures and the adsorbates' harmonic vibrations. r²SCAN+rVV10, optB88-vdW and RPBE are single points on those. optB88-vdW is close kin to rev-vdW-DF2, so their agreement shows little. RPBE has no dispersion, and can leave a molecule unbound on those structures, which acts as a false barrier to its landing, so its kinetics means little for bulky precursors.", "network": "The steps were listed by rule: the loss of each ligand, the scissions of small fragments, chosen transfers of H and of ligands, and the ways to volatile products. A step outside that list may be faster. A metal complex or silane that any of our cycles doses is taken only in the pose in which it lands, even where a step makes it on the face. Some have a form that is lower by 0.2 to about 2 eV, so such a step can be far too slow. A larger ligand breaks down only by the one or two routes that a rough search with the learned potential PET-MAD found easiest, and takes H in one order. That choice matters: for one Ru precursor, adding other cycles' carbon fragments cut the growth 7 to 600 times, and the precursor's own deposition thousands of times. On a nitride the metal can also take one NH3, or a fragment of it, which may have fewer H as ligands leave. It keeps that while its other ligands leave in one assumed order. The metal and its N then join a nitride as at a kink, bare or with one adsorbed O, or in the further run with one halogen, and nitrides can grow in every run. No N bridges two adsorbed metal atoms, and the slab's own N can be bonded to, but leaves only by way of the solid. An amine or a hydrazine gives the metal N only by breaking on the face. For crowding, species with only N, H and the metal count as a co-reactant's, whichever reactant brought their N.", "rates": "Harmonic transition-state theory, on the adsorbates' own modes less a saddle's lowest, with those under 50 cm⁻¹ raised to that, and ideal gases with their full entropy. There's no tunnelling, and equivalent paths count once. Diffusion and a molecule's landing in its adsorbed state are assumed to have no barrier. An atom joins or leaves a solid, with no barrier, as a bare adatom. On a flat face a lone one usually lies well above the solid, so the last ligand may leave more easily at a real step or island. A metal atom can also do so with one of the face's O, as at a kink, and in a further run with one halogen. Either can give etching, which may or may not be real. Where DFT's layers of a compound film's own elements, or of Al or Zn, gather into islands, atoms also pass straight between those and the solids, which can speed etching as well as growth, though a step's values are a lone adatom's. Other atoms first have to leave theirs.", "simulation": "Our own mean-field rate equations, with 15 sites a nm² and nothing fitted to measurements, ran from the clean face for up to 100 cycles. Residues can go on building up for thousands, so even a growth that isn't marked as still changing may later fall, or stop. By-products never return, one with a metal, Si or B but no C or H leaves no faster than its vapour pressure in that functional allows (where it isn't also a reactant, and the calculated solids and 100 Pa of O2 can make it up; RPBE's is often many powers of ten above the others', and can give false etching), and the face keeps its structure. In a cycle, residues stay on top and block the face, and a solid that their chemical potentials favour is only noted. The precursor was also run by itself, on the steps that all its cycles on this face share, and once more with its metal's carbides, nitrides, oxides and phosphides free to grow and one atomic layer of the film within reach. Any carbon of its own can also become graphite, with no barrier, in a third such run, and in no other. In those three its own O, and its N except on a nitride, are crowded as its other fragments are. No other solid has a surface of its own, so the model can miss the growth of an oxide that ends a real window. The cycles ended sooner only where they repeated exactly, or were very slow to integrate. Any others are marked as still changing if their deposit varied by over 5% plus 0.005 atoms a nm² in the last 30, unless they swing. A swing's mean can depend on the time steps. The metal and each calculated compound of the film's two elements can grow, with no barrier to nucleation or to mixing, though a bare metal atom reaches a compound only through its pure solid, and one atomic layer of the earlier film can react in each cycle, or in the whole of a reactant's run by itself. Many windows rest on that depth. Bare foreign adatoms that are under 1e-20 a site name no solid, unless the face also holds islands of them, or bare carbon chains.", "crowding": "A fragment's binding weakens as in DFT's layers of it, or of one with the same two or more atoms other than H, and steeply beyond the densest, which a small cell can make too sharp for a large ligand. Any other, and NH3, is raised by the layer's spreading pressure times its van der Waals footprint, and if it's volatile by at most its binding. Any attraction in DFT's layers is left out, unless single atoms gather into islands. A gas with a calculated vapour pressure counts as volatile above 1e-4 Pa, a sharp switch that can itself start or stop the growth. Only this cycle's own layers lend their curves, so another cycle on this face may crowd the same fragment differently. A molecule that may lie on top of the layer takes almost no room, so one that evaporates slowly can pile up past a layer. A metal complex's saddle is raised as its reactants are, and any other by the mean of its two sides. There are no hydrogen bonds between unlike species, so NH3 and H2O are hindered too much. In 5678 of our rev-vdW-DF2 calculations of a fragment or a saddle in a layer of another, made after this rule was chosen, the mean rise was 0.52 eV, and 0.80 eV by this rule, whose mean error was 0.50 eV (77% of the rises' mean size). 40% of those layers were of O, CO, Cl or F, and 75% on pure metals. A full layer can jam, since a step's products need their whole size in it, which can give a false lack of growth. Growth can be very sensitive to those sizes: making one residue 7% smaller cut one cycle's a hundredfold, and giving fragments that differ only in H their own sizes, in place of one, moved some onsets by over 200 K, in several functionals alike. The model also assumes that H crowds only H, that bare metal atoms crowd only each other, that a co-reactant's own O, N, halogen, Si, B, Al or Zn species crowd only each other (but for O beside a halide or oxide precursor), and that all the rest crowd each other. In DFT's layers those groups do crowd each other. The assumption stands in for a real layer's defects and for reactions on top of it, so the groups' amounts can add up to more than a real face holds. One further run has a single group. Where a layer was calculated in two cells, and its lone fragment binds more strongly in the wider one than in the narrower, that gain is left out, as is any smaller repulsion."}, "checks_against_measurements": ["This model missed our pass mark against published processes (70% of each outcome right, and temperatures within 50 K, better than guessing their median and 75% in order). So did an earlier version, whose cases guided its changes. It ran at its own doses, on flat faces, and is fitted to no case, but wasn't built blind to any. Growth counted, self-limited or not, at any temperature that the paper tried, unless one foreign solid stayed favoured. The figures are rev-vdW-DF2's. Its new cases are too few for a pass. Of 6 processes that grew the metal, it grew it in 3, but all of those are just old cases with one more dose. In 6 that grew an oxide or a nitride, it grew no metal, but nothing else either. For 7 precursors, its temperatures of decomposition were a mean 219 K from the published ones (42% of the absolute temperature; +162 K with its sign), or 120 K (23%; +40 K) if their carbon can become graphite, against 85 K for guessing their median. Many of the published ones are only upper bounds, and one is disputed. On the old cases, which are no test of the changes, it grew the metal in 19 of the 24 that did (RPBE in 4, and rev-vdW-DF2 in 2 if every adsorbate crowds every other), and wrongly in 3 of the 11 that didn't. It was off by 78 K (16%; +58 K) in 18 lowest reported temperatures of growth, against 47 K for guessing, and by 267 K (50%; +255 K) in 8 of decomposition, or 126 K (24%; +37 K) with graphite, against 86 K. Temperatures outside 50 to 650 °C count as those ends, and without graphite 9 of the 15 precursors didn't decompose below 650 °C. Most of the processes that grew the metal burn the ligands of Ru, Rh or Ir, and none confirms the model's growth from a chloride, or of a silicide or an aluminide.", "The model also missed our pass mark on published processes for Co, Cu, Ni, Pt, W and four nitrides, with no silicide or aluminide among them. They were listed beforehand, but the model was then changed after runs on closely related cycles, and a few weren't calculated. In rev-vdW-DF2 it grew the metal in 13 of 15 that did (7 if every adsorbate crowds every other, and 4 in RPBE), though two of those were only a Cu precursor's own decomposition. The count stayed at 13 until more of nitrogen's steps were added, which made it 14, but that came after these results had been seen, so the gain is no test. It grew the metal in just 2 of 12 more that had been set aside as poorer tests. It grew a conducting nitride in 2 of 10 that did, and only from 450 °C. Of 28 that gave an oxide, another nitride or nothing, it wrongly grew the conductor in 11 (4 with that crowding), and nothing in 14. With O₂ or O₃ as the only co-reactant, all 12 processes of Co, Cu, Ni and W really gave oxides, but it gave the metal in 7. It was off by a mean 122 K (23% of the absolute temperature; +89 K with its sign) in 11 lowest reported temperatures of growth, most of all on the nitrides, against 79 K for guessing their median. In 11 temperatures of decomposition, many only bounds and none on Cu or Ni, it was off by 264 K (51%; +264 K), or 135 K (26%; +84 K) with graphite, against 66 K. Those figures count as 650 °C the 2 that didn't grow below that, and the 7 that didn't decompose (1 with graphite).", "Against the tabulated enthalpies of 26 whole reactions of 12 precursors (halides, carbonyls and RuO₄), for each molecule of precursor, the mean absolute error was 1.57 eV (47% of the mean size) in rev-vdW-DF2, 1.59 (47%) in r²SCAN+rVV10, 1.94 (57%) in optB88-vdW and 1.76 (52%) in RPBE. Every one was too far uphill in every method, so the methods' spread doesn't show this error. VASP repeated three of them in all but RPBE, and was a further 0.05 to 0.36 eV uphill (2% to 13% of the error). In rev-vdW-DF2, 93 differences between them of over 0.3 eV (5.1 on average) were 15% off, and 95% had the right sign. So rev-vdW-DF2 missed our pass mark (0.5 eV and 15%). For 3 that burn two precursors' ligands, the mean absolute error was 5.53 eV (8.9% of the mean size) in rev-vdW-DF2, 4.46 (7.1%) in r²SCAN+rVV10, 5.67 (9.1%) in optB88-vdW and 4.88 (7.8%) in RPBE. So rev-vdW-DF2 missed our pass mark (the same).", "Against 15 barriers of small molecules on Ru, Rh, Ir and NiAl, derived from measurements (three are those of functionals that match molecular beams, one of them RPBE), the mean absolute error was 0.41 eV (46% of the mean size) in rev-vdW-DF2, 0.50 (55%) in r²SCAN+rVV10, 0.35 (39%) in optB88-vdW and 0.16 (18%) in RPBE. On average rev-vdW-DF2 put the 7 from the gas 0.56 eV (77%) too low, the 5 splittings on the surface 0.29 eV (31%) too low and the 3 recombinations 0.28 eV (22%) too high. In rev-vdW-DF2, 29 differences between them of over 0.2 eV (0.87 on average) were 58% off, and 86% had the right sign. So rev-vdW-DF2 missed our pass mark (0.2 eV and 25%, with differences under 50% off and 85% right in sign). RPBE met it. Trends between faces are barely tested. No measured case had a halogen, a precursor or a large ligand, or was on Mo or a silicide.", "Against 9 binding energies of H, O and small molecules on Ru, Rh and Ir, derived from measurements, the mean absolute error was 0.33 eV (29% of the mean size) in rev-vdW-DF2, 0.49 (43%) in r²SCAN+rVV10, 0.33 (29%) in optB88-vdW and 0.29 (25%) in RPBE. In rev-vdW-DF2, all of them were too strong. RPBE's error is mostly that of NH₃ and two alkanes, which it binds too weakly or not at all. In rev-vdW-DF2, 7 differences between them of over 0.2 eV (0.61 on average) were 25% off, and 100% had the right sign. So rev-vdW-DF2 missed our pass mark (0.2 eV and 25%, with differences under 50% off and 85% right in sign). Trends between faces are barely tested. No measured case had a halogen, a precursor or a large ligand, or was on Mo or a compound."], "this_network": {"fragments": 113, "steps": {"with a saddle": 196, "with no saddle on their lowest proposed path": 3, "with an estimated top": 12, "left out for want of a value": 2}, "layers": 15, "left_out": ["Ti(N(CH3)2)3(NH3)(Cp)* → Ti(HN(CH3)2)(N(CH3)2)2(NH2)(Cp)*", "Ti(N(CH3)2)3(NH3)(Cp)* → Ti(N(CH3)2)3(NH2)(Cp)* + H*"]}, "how_steps_are_given": "Each functional's list is the reaction energy and the barrier (electronic, in eV), and log10 of the rate constant per second at 200, 300 and 400 °C. All are for the bare face, and count from reactants that lie apart, so crowding changes them. A rate is the constant times each reactant's coverage, and a landing's is for one site at its dose's pressure. The bonds and the prefactor are rev-vdW-DF2's, and the prefactor goes with the electronic barrier at 300 °C. The lists of fastest steps rank only scissions, chosen transfers and desorption, and not additions or most other reverse steps, which may be faster.", "cycle": {"simulation": "rev-vdW-DF2's at 350 °C", "outcome": "self-limited growth", "its last cycle's balance for each Ti atom, to two figures, without traces but with side reactions, which an endless supply of gas can make huge": "Ti(N(CH3)2)3Cp(g) + 1.2 NH3(g) → TiN(s) + CpH(g) + 0.7 HN(CH3)2(g) + 2.3 CH3NCH2(g) + 2 H2(g) + 0.085 N2(g)", "route": "One closed route along that cycle's net flows, for one unit of TiN. Others run beside it, so its net reaction needn't be the balance. On balance this route takes up no H2.", "net": {"reaction": "Ti(N(CH3)2)3Cp(g) + NH3(g) → TiN(s) + CpH(g) + HN(CH3)2(g) + 2 CH3NCH2(g) + 3/2 H2(g)", "electronic energy, and free energy at 200, 300 and 400 °C with each gas at 1 bar, in eV": {"rev-vdW-DF2": [1.77, -1.17, -1.67, -2.17], "r²SCAN+rVV10": [2.12, -0.82, -1.32, -1.82], "optB88-vdW": [1.81, -1.12, -1.63, -2.13], "RPBE": [1.27, -1.66, -2.17, -2.67]}, "agreement": "The functionals agree on the sign at 300 °C, where they differ by up to 0.85 eV, or 50% of its mean size."}, "doses": [{"dose": "Ti(N(CH3)2)3Cp", "sum": "Ti(N(CH3)2)3Cp(g) → Ti(N(CH3)2)(Cp)* + 2 CH3NCH2(g) + H2(g)", "steps": [{"step": "Ti(N(CH3)2)3Cp(g) → Ti(N(CH3)2)3(Cp)*", "rev-vdW-DF2": [-1.11, 0.0, 3.7, 3.6, 2.3], "r²SCAN+rVV10": [-1.83, 0.0, 3.7, 3.7, 3.6], "optB88-vdW": [-1.47, 0.0, 3.7, 3.7, 3.6], "RPBE": [1.8, 1.8, -25.6, -22.0, -19.5]}, {"step": "Ti(N(CH3)2)3(Cp)* → Ti(N(CH3)2)3* + (Cp)*", "rev-vdW-DF2": [-1.22, 7.3, 8.4, 9.2], "r²SCAN+rVV10": [-0.95, 0.87, 4.7, 6.3, 7.4], "optB88-vdW": [-1.16, 0.65, 7.0, 8.2, 9.0], "RPBE": [-1.41, 0.46, 9.1, 9.9, 10.5], "bonds_at_the_saddle": "Ti–C 2.30 Å", "log10_prefactor": 13.9}, {"step": "Ti(N(CH3)2)3* → Ti(N(CH3)2)2* + N(CH3)2*", "rev-vdW-DF2": [0.78, 1.6, -3.1, -0.2, 1.8], "r²SCAN+rVV10": [0.65, 1.61, -3.3, -0.3, 1.7], "optB88-vdW": [0.73, 1.57, -2.8, 0.0, 2.0], "RPBE": [0.68, 1.46, -1.7, 1.0, 2.9], "bonds_at_the_saddle": "Ti–N 3.43 Å", "log10_prefactor": 13.8}, {"step": "Ti(N(CH3)2)2* + (Cp)* → Ti(N(CH3)2)2(Cp)*", "note": "Its top is the highest of several saddles.", "rev-vdW-DF2": [-0.92, 9.1, 9.6, 10.0], "r²SCAN+rVV10": [-0.88, 0.31, 8.6, 9.2, 9.6], "optB88-vdW": [-0.86, 0.24, 9.3, 9.7, 10.1], "RPBE": [-0.72, 0.42, 7.4, 8.2, 8.7], "bonds_at_the_saddle": "Ti–C 3.11 Å", "log10_prefactor": 11.9}, {"step": "Ti(N(CH3)2)2(Cp)* → Ti(N(CH3)2)(Cp)* + N(CH3)2*", "rev-vdW-DF2": [0.55, 1.32, 0.2, 2.6, 4.3], "r²SCAN+rVV10": [0.49, 1.26, 0.8, 3.1, 4.7], "optB88-vdW": [0.53, 1.28, 0.6, 2.9, 4.6], "RPBE": [0.03, 0.98, 3.8, 5.5, 6.8], "bonds_at_the_saddle": "Ti–N 3.61 Å", "log10_prefactor": 14.2}, {"step": "N(CH3)2* → CH3NCH2* + H*", "times": "2", "rev-vdW-DF2": [1.05, 1.05, 2.9, 4.5, 5.7], "r²SCAN+rVV10": [1.1, 1.1, 2.2, 3.9, 5.2], "optB88-vdW": [1.01, 1.01, 3.1, 4.7, 5.8], "RPBE": [1.11, 1.14, 1.1, 3.1, 4.4], "bonds_at_the_saddle": "C–H 2.22 Å", "log10_prefactor": 13.7}, {"step": "CH3NCH2* → CH3NCH2(g)", "times": "2", "rev-vdW-DF2": [1.04, 1.04, 6.4, 8.1, 9.3], "r²SCAN+rVV10": [1.16, 1.16, 5.1, 7.0, 8.4], "optB88-vdW": [1.13, 1.13, 5.5, 7.3, 8.7], "RPBE": [0.27, 0.27, 13.0, 13.1, 13.1], "log10_prefactor": 17.3}, {"step": "2 H* → H2*", "rev-vdW-DF2": [-0.61, 0.27, 9.3, 9.9, 10.3], "r²SCAN+rVV10": [-0.36, 0.49, 7.0, 8.0, 8.7], "optB88-vdW": [-0.51, 0.43, 7.6, 8.5, 9.1], "RPBE": [-0.54, 0.39, 8.1, 8.9, 9.4], "bonds_at_the_saddle": "H–H 1.19 Å", "log10_prefactor": 12.3}, {"step": "H2* → H2(g)", "rev-vdW-DF2": [0.12, 0.12, 13.0, 13.1, 13.1], "r²SCAN+rVV10": [0.17, 0.17, 12.6, 12.7, 12.8], "optB88-vdW": [0.13, 0.13, 13.0, 13.1, 13.1], "RPBE": [-0.07, 0.0, 13.0, 13.1, 13.1], "log10_prefactor": 14.1}]}, {"dose": "NH3", "sum": "Ti(N(CH3)2)(Cp)* + NH3(g) → TiN(s) + CpH(g) + HN(CH3)2(g) + 1/2 H2(g)", "steps": [{"step": "NH3(g) → NH3*", "rev-vdW-DF2": [-0.86, 0.0, 5.3, 5.2, 5.2], "r²SCAN+rVV10": [-0.93, 0.0, 5.3, 5.2, 5.2], "optB88-vdW": [-0.89, 0.0, 5.3, 5.2, 5.2], "RPBE": [-0.37, 0.0, 5.3, 5.2, 5.2]}, {"step": "Ti(N(CH3)2)(NH2)(Cp)* → Ti(N(CH3)2)Cp(NH)* + H*", "rev-vdW-DF2": [0.34, 0.93, 4.2, 5.6, 6.7], "r²SCAN+rVV10": [0.18, 0.97, 3.8, 5.3, 6.4], "optB88-vdW": [0.24, 0.99, 3.5, 5.1, 6.3], "RPBE": [0.98, 3.6, 5.2, 6.3], "bonds_at_the_saddle": "N–H 1.38 Å", "log10_prefactor": 13.9}, {"step": "Ti(N(CH3)2)Cp(NH)* → TiCp(NH)* + N(CH3)2*", "rev-vdW-DF2": [1.31, 1.79, -5.1, -1.8, 0.5], "r²SCAN+rVV10": [1.2, 1.87, -5.9, -2.5, -0.1], "optB88-vdW": [1.28, 1.77, -4.9, -1.6, 0.7], "RPBE": [0.8, 1.67, -3.8, -0.8, 1.4], "bonds_at_the_saddle": "Ti–N 3.09 Å", "log10_prefactor": 13.9}, {"step": "TiCp(NH)* → TiCpN* + H*", "rev-vdW-DF2": [1.05, 1.05, 2.5, 4.2, 5.5], "r²SCAN+rVV10": [0.9, 1.14, 1.5, 3.4, 4.8], "optB88-vdW": [0.93, 1.07, 2.3, 4.1, 5.4], "RPBE": [0.98, 1.19, 1.0, 3.0, 4.4], "bonds_at_the_saddle": "N–H 1.43 Å", "log10_prefactor": 13.5}, {"step": "TiCpN* → TiN* + (Cp)*", "rev-vdW-DF2": [1.47, 1.58, -3.3, -0.4, 1.6], "r²SCAN+rVV10": [1.69, 1.73, -5.0, -1.8, 0.4], "optB88-vdW": [1.43, 1.55, -3.0, -0.2, 1.8], "RPBE": [1.84, 2.0, -7.8, -4.2, -1.6], "bonds_at_the_saddle": "Ti–C 3.13 Å", "log10_prefactor": 13.4}, {"step": "(Cp)* + H* → CpH*", "rev-vdW-DF2": [0.28, 0.88, 3.3, 5.0, 6.1], "r²SCAN+rVV10": [0.53, 1.11, 0.8, 2.9, 4.4], "optB88-vdW": [0.34, 1.01, 1.9, 3.8, 5.1], "RPBE": [0.14, 0.83, 3.8, 5.4, 6.5], "bonds_at_the_saddle": "C–H 1.39 Å", "log10_prefactor": 12.7}, {"step": "CpH* → CpH(g)", "rev-vdW-DF2": [0.69, 0.69, 9.7, 10.8, 11.5], "r²SCAN+rVV10": [0.83, 0.83, 8.1, 9.5, 10.4], "optB88-vdW": [0.8, 0.8, 8.5, 9.8, 10.7], "RPBE": [-0.31, 0.0, 13.0, 13.1, 13.1], "log10_prefactor": 16.8}, {"step": "N(CH3)2* + NH3* → HN(CH3)2* + NH2*", "rev-vdW-DF2": [0.13, 0.13, 10.8, 11.1, 11.4], "r²SCAN+rVV10": [0.1, 0.1, 11.1, 11.4, 11.6], "optB88-vdW": [0.11, 0.11, 11.0, 11.3, 11.5], "RPBE": [0.12, 0.12, 10.9, 11.2, 11.5], "bonds_at_the_saddle": "N–H 1.31 Å, N–H 1.30 Å", "log10_prefactor": 12.3}, {"step": "Ti(N(CH3)2)(Cp)* + NH2* → Ti(N(CH3)2)(NH2)(Cp)*", "rev-vdW-DF2": [-1.15, 0.24, 8.8, 9.2, 9.6], "r²SCAN+rVV10": [-1.08, 0.2, 9.2, 9.6, 9.9], "optB88-vdW": [-1.1, 0.25, 8.6, 9.1, 9.4], "RPBE": [-0.88, 0.42, 6.8, 7.6, 8.2], "bonds_at_the_saddle": "Ti–N 3.08 Å", "log10_prefactor": 11.3}, {"step": "HN(CH3)2* → HN(CH3)2(g)", "rev-vdW-DF2": [1.03, 1.03, 6.9, 8.6, 9.7], "r²SCAN+rVV10": [1.15, 1.15, 5.6, 7.5, 8.8], "optB88-vdW": [1.12, 1.12, 5.9, 7.7, 9.0], "RPBE": [0.19, 0.19, 13.0, 13.1, 13.1], "log10_prefactor": 17.6}, {"step": "TiN* → TiN(s), as at a kink, with no saddle by assumption", "reaction_energy_eV": {"rev-vdW-DF2": -4.02, "r²SCAN+rVV10": -4.18, "optB88-vdW": -3.94, "RPBE": -3.71}}, {"step": "2 H* → H2*", "times": "1/2", "values": "as above"}, {"step": "H2* → H2(g)", "times": "1/2", "values": "as above"}]}]}, "competing_reactions": {"fastest_steps_of_each_reactant_and_ligand": {"Ti(N(CH3)2)3(Cp)*": [{"step": "Ti(N(CH3)2)3(Cp)* → Ti(N(CH3)2)3Cp(g)", "rev-vdW-DF2": [1.11, 1.11, 11.3, 13.1, 13.1], "r²SCAN+rVV10": [1.83, 1.83, 3.7, 6.9, 9.1], "optB88-vdW": [1.47, 1.47, 7.5, 10.1, 11.8], "RPBE": [-1.8, 0.0, 13.0, 13.1, 13.1], "log10_prefactor": 22.9}, {"step": "Ti(N(CH3)2)3(Cp)* → Ti(N(CH3)2)3* + (Cp)*", "values": "as above"}, {"step": "Ti(N(CH3)2)3(Cp)* → Ti(cyclo[CCHCHCHCH])(N(CH3)2)3* + H*", "rev-vdW-DF2": [-0.49, 0.99, 5.3, 6.8, 7.9], "r²SCAN+rVV10": [-0.41, 1.3, 2.0, 4.1, 5.7], "optB88-vdW": [-0.54, 1.11, 4.0, 5.8, 7.1], "RPBE": [-0.51, 0.94, 5.8, 7.3, 8.3], "bonds_at_the_saddle": "C–H 1.41 Å", "log10_prefactor": 15.5}], "NH3*": [{"step": "NH3* + NH* → 2 NH2*", "rev-vdW-DF2": [-0.42, 0.0, 13.0, 13.1, 13.1], "r²SCAN+rVV10": [-0.51, 0.0, 13.0, 13.1, 13.1], "optB88-vdW": [-0.43, 0.0, 13.0, 13.1, 13.1], "RPBE": [-0.42, 0.04, 12.9, 12.7, 12.5], "bonds_at_the_saddle": "N–H 1.29 Å, N–H 1.34 Å", "log10_prefactor": 13.1}, {"step": "NH3* + N* → NH2* + NH*", "rev-vdW-DF2": [-0.68, 0.15, 11.6, 11.6, 11.6], "r²SCAN+rVV10": [-0.97, 0.11, 12.0, 12.0, 11.9], "optB88-vdW": [-0.91, 0.16, 11.4, 11.5, 11.5], "RPBE": [-1.06, 0.24, 10.6, 10.8, 11.0], "bonds_at_the_saddle": "N–H 1.23 Å, N–H 1.40 Å", "log10_prefactor": 12.9}, {"step": "N(CH3)2* + NH3* → HN(CH3)2* + NH2*", "values": "as above"}, {"step": "NH3* → NH3(g)", "rev-vdW-DF2": [0.86, 0.86, 7.0, 8.4, 9.3], "r²SCAN+rVV10": [0.93, 0.93, 6.2, 7.7, 8.8], "optB88-vdW": [0.89, 0.89, 6.7, 8.1, 9.1], "RPBE": [0.37, 0.37, 12.2, 12.7, 13.0], "log10_prefactor": 15.9}, {"step": "NH3* → NH2* + H*", "rev-vdW-DF2": [0.78, 1.06, 2.4, 4.1, 5.2], "r²SCAN+rVV10": [0.55, 1.03, 2.7, 4.3, 5.4], "optB88-vdW": [0.64, 1.08, 2.1, 3.8, 5.0], "RPBE": [0.67, 1.1, 1.9, 3.7, 4.9], "bonds_at_the_saddle": "N–H 1.51 Å", "log10_prefactor": 13.3}], "H2*": [{"step": "H2* → H2(g)", "values": "as above"}, {"step": "H2* → 2 H*", "rev-vdW-DF2": [0.61, 0.89, 2.6, 4.2, 5.2], "r²SCAN+rVV10": [0.36, 0.85, 3.1, 4.5, 5.5], "optB88-vdW": [0.51, 0.94, 2.0, 3.7, 4.8], "RPBE": [0.54, 0.94, 2.1, 3.7, 4.8], "bonds_at_the_saddle": "H–H 1.19 Å", "log10_prefactor": 11.9}], "N(CH3)2*": [{"step": "N(CH3)2* + NH3* → HN(CH3)2* + NH2*", "values": "as above"}, {"step": "N(CH3)2* → CH3NCH2* + H*", "values": "as above"}], "(Cp)*": [{"step": "(Cp)* → cyclo[CCHCHCHCH]* + H*", "rev-vdW-DF2": [1.65, 2.11, -9.1, -5.4, -2.8], "r²SCAN+rVV10": [1.47, 2.15, -9.5, -5.7, -3.1], "optB88-vdW": [1.56, 2.19, -9.9, -6.1, -3.4], "RPBE": [1.68, 2.21, -10.1, -6.2, -3.5], "bonds_at_the_saddle": "C–H 1.62 Å", "log10_prefactor": 13.2}, {"step": "(Cp)* → CHCHCHCHCH*", "rev-vdW-DF2": [2.23, 2.43, -12.8, -8.4, -5.3], "r²SCAN+rVV10": [2.11, 2.42, -12.7, -8.3, -5.3], "optB88-vdW": [2.08, 2.4, -12.5, -8.2, -5.1], "RPBE": [2.05, 2.6, -14.6, -9.9, -6.6], "bonds_at_the_saddle": "C–C 2.18 Å", "log10_prefactor": 13.0}]}, "the_precursor_alone": {"about": "One dose and purge of the precursor on the clean face at 400 °C, in rev-vdW-DF2's simulation.", "gases_given_off_less_taken_up_per_nm2": {"CH3NCH2(g)": 0.71, "H2(g)": 0.35, "Ti(N(CH3)2)3Cp(g)": -0.3, "CpH(g)": 0.027}, "left_on_each_nm2": {"Ti(N(CH3)2)(Cp)*": 0.2, "Ti*": 0.062}, "one_of_its_routes": "Ti(N(CH3)2)3Cp(g) → Ti(N(CH3)2)(Cp)* + 2 CH3NCH2(g) + H2(g)", "steps": [{"step": "Ti(N(CH3)2)3Cp(g) → Ti(N(CH3)2)3(Cp)*", "values": "as above"}, {"step": "Ti(N(CH3)2)3(Cp)* → Ti(N(CH3)2)3* + (Cp)*", "values": "as above"}, {"step": "Ti(N(CH3)2)3* → Ti(N(CH3)2)2* + N(CH3)2*", "values": "as above"}, {"step": "Ti(N(CH3)2)2* + (Cp)* → Ti(N(CH3)2)2(Cp)*", "values": "as above"}, {"step": "Ti(N(CH3)2)2(Cp)* → Ti(N(CH3)2)(Cp)* + N(CH3)2*", "values": "as above"}, {"step": "N(CH3)2* → CH3NCH2* + H*", "times": "2", "values": "as above"}, {"step": "CH3NCH2* → CH3NCH2(g)", "times": "2", "values": "as above"}, {"step": "2 H* → H2*", "values": "as above"}, {"step": "H2* → H2(g)", "values": "as above"}]}, "by_thermodynamics": {"about": "Each reactant's most favourable overall reaction by itself or with the film, whatever its rate, among the calculated solids and this network's gases, by rev-vdW-DF2's free energy at 300 °C.", "Ti(N(CH3)2)3Cp": {"reaction": "Ti(N(CH3)2)3Cp(g) → TiN(s) + 21/4 C(s) + N2(g) + 23/4 CH4(g)", "electronic energy, and free energy at 200, 300 and 400 °C with each gas at 1 bar, in eV": {"rev-vdW-DF2": [-5.48, -9.45, -10.17, -10.88], "r²SCAN+rVV10": [-5.66, -9.63, -10.35, -11.06], "optB88-vdW": [-5.53, -9.5, -10.23, -10.93], "RPBE": [-5.72, -9.69, -10.42, -11.12]}, "agreement": "The functionals agree on the sign at 300 °C, where they differ by up to 0.25 eV, or 2% of its mean size."}, "NH3": {"reaction": "NH3(g) → 3/2 H2(g) + 1/2 N2(g)", "electronic energy, and free energy at 200, 300 and 400 °C with each gas at 1 bar, in eV": {"rev-vdW-DF2": [0.84, -0.01, -0.12, -0.24], "r²SCAN+rVV10": [0.99, 0.14, 0.03, -0.09], "optB88-vdW": [0.77, -0.08, -0.19, -0.31], "RPBE": [0.8, -0.05, -0.16, -0.28]}, "agreement": "The functionals disagree on the sign at 300 °C, where they differ by up to 0.22 eV, or 176% of its mean size."}, "H2": "none"}, "decomposition_in_the_gas": {"method": "Single points in Gaussian bases in our DFT code, on PBE0-D3(BJ) structures, for the single steps that a search with the learned potential OrbMol-v2 found likeliest. Saddles have transition-state theory's rates, and bonds that break without one a ceiling, from rejoining at every collision. The rates are for 10 Pa of the vapour in 100 Pa of N2, and are forward ones alone, so less is lost where the products rejoin. Surfaces, chains and routes of several steps aren't counted, and can be far faster. Against 5 measured rates of silanes' and aluminium alkyls' eliminations at high pressure, the rates were off by a mean factor of 18.1 in ωB97M-V, 19.8 in PBE0-D3(BJ) and 86.0 in r²SCAN-D4. As free-energy barriers, in ωB97M-V, 8 differences between them of over 0.2 eV (0.68 on average) were 29% off, and 100% had the right sign. So ωB97M-V missed our pass mark (tenfold, with differences under 50% off and 85% right in sign). No transition metal's rate was checked, nor the slowing at low pressure. These rates aren't in the simulation.", "Ti(N(CH3)2)3Cp": {"fastest_at_400_°C": "Ti(N(CH3)2)3Cp → Ti(CH3NCH2)(N(CH3)2)Cp + HN(CH3)2", "log10 of the calculated channels' forward rate per second at 200, 300 and 400 °C": {"ωB97M-V": [-1.6, 0.9, 2.6], "PBE0-D3(BJ)": [-0.1, 2.1, 3.7], "r²SCAN-D4": [-0.2, 2.0, 3.6], "ωB97M(2)": [-1.1, 1.2, 2.9], "CCSD(T)": [-1.4, 1.0, 2.8]}}, "NH3": {"fastest_at_400_°C": "NH3 → NH2 + H", "log10 of a ceiling on the calculated channels' forward rate per second at 200, 300 and 400 °C": {"ωB97M-V": [-38.2, -29.6, -23.6], "PBE0-D3(BJ)": [-36.8, -28.6, -22.7], "r²SCAN-D4": [-36.3, -28.1, -22.3], "ωB97M(2)": [-38.4, -29.8, -23.8], "CCSD(T)": [-37.9, -29.4, -23.5]}}, "H2": {"fastest_at_400_°C": "H2 → 2 H", "log10 of a ceiling on the calculated channels' forward rate per second at 200, 300 and 400 °C": {"ωB97M-V": [-39.8, -31.6, -25.8], "PBE0-D3(BJ)": [-38.0, -30.1, -24.5], "r²SCAN-D4": [-39.4, -31.3, -25.6], "ωB97M(2)": [-39.8, -31.6, -25.8], "CCSD(T)": [-40.2, -31.9, -26.1]}}}}, "simulated_growth": {"about": "Simulated every 25 °C. Growth is the metal's atoms a nm² in the last cycle, and counts from 0.15. It's unlimited, as in chemical vapour deposition, if it's over 30 or if a dose of the precursor by itself still deposits over a quarter as much after 200 to 1,900 s of it, on the shared steps, which lack any traps or routes that this cycle's add. That deposit may then still be changing, by tenfold or more. What one reactant deposits otherwise is named at about that share, and etching is a net loss of the metal. Such rates assume an endless supply of gas. Self-limited growth needn't be saturated, since the cycle may clear the residues that stop a reactant by itself. A window is where growth is self-limited, the metal's share of the deposit is within 9 at.% of the film's, the precursor doesn't go on depositing with its residues, and no foreign solid is named. One is named only if it's favoured at the end of every dose (in unlimited growth, of the precursor's), among the elements and the incomplete set of compounds, nearly all binary, that were calculated. The face also has to hold over one atom a nm² of each of its foreign elements, even if only in whole ligands, so a solid may be favoured within a window too. Of several, the one that gains most for each of its atoms is named, though another may be more stable. Wherever growth passed those tests as self-limited, up to five cycles were also run with the precursor's dose 100 times as long, and likewise with that of any co-reactant with Al or Zn. The precursor's part of a deposit is its metal, and that co-reactant's is all the rest. Unless that part was then under 4.5 atoms a nm², or under 7.5 times the usual growth, whole runs followed with the dose 10 and 100 times as long, and one that swings gives its mean. A rise from one length to the next is steep if each usual dose's length adds over 0.15 atoms a nm², and over a quarter of the usual growth. Growth doesn't count as self-limited where that part passes 45 atoms a nm² (80 for the precursor on a metal, with a co-reactant of Si or B, or with one of Al or Zn where the precursor alone deposits under 0.15) with or after a steep rise, even if it then levels off. Where the hundredfold dose gave under 45, but over 13.5 and over 22.5 times the usual growth, a dose 1,000 times as long was run too, which counts only if its own rise is steep. All those runs start from the clean face, which a longer dose can poison sooner, so a rise can be missed. The amounts are given up to 400 °C, and not for the further runs. All four functionals put every checked deposition from a halide, a carbonyl or RuO4 too far uphill, by about half of its enthalpy's mean size, so a lack of growth, or etching, may be false even where they agree.", "doubt": "On a nitride the model has only some of the states through which a real cycle may run, and the metal has to lose its halogens and organic ligands before it joins the film. That can decide the outcome, so a lack of growth may be false. What the precursor deposits by itself may be the film, or a solid that would soon cover the face, though it grows at this face's rates. The precursor's carbon has no sink in the model's main runs, so any that stays shuts the face, and limits the growth by assumption. A lack of deposition by the precursor alone, or a window's upper end, is therefore no sign that it's stable. In the other limit, if its carbon can also become graphite with no barrier, which may be too easy, the precursor alone first goes on depositing at 425 °C in rev-vdW-DF2. Only bare C atoms and chains become graphite, so any other fragments can jam the face, and delay that by over 100 K.", "rev-vdW-DF2": {"outcomes": {"50 to 300 °C": "no growth of TiN", "325 to 375 °C": "self-limited growth", "400 to 450 °C": "unlimited growth, with solid TiC favoured", "475 to 625 °C": "unlimited growth", "650 °C": "no growth of TiN"}, "°C": [100, 150, 200, 250, 300, 350, 400], "Ti in a cycle": [0, 0, 0, 0, 0.072, 0.37, 0.3], "N in a cycle": [0, 0, 0, 0, 0.072, 0.37, 0.3], "Ti from the precursor alone, with no sink for its carbon": [0, 0, 0, 0, 0, 0.0061, 0.11], "Ti from the precursor alone, if its residues can form solids, and its carbon graphite, with no barrier": [0, 0, 0, 0, 0, 0.0061, 0.11], "C left in broken ligands by its first dose": [0.01, 0.019, 0.03, 0.041, 0.11, 0.04, 0.13], "at_300_°C_where_the_cycles_give_no_growth": {"left_on_each_nm2": {"Ti(N(CH3)2)Cp(NH)*": 0.37, "(Cp)*": 0.18, "Ti(N(CH3)2)CpN*": 0.13, "TiCp(NH)*": 0.079}, "most_limiting_step": "TiCpN* → TiN* + (Cp)*, in the dose and purge of NH3. Its barrier on the bare face is 1.58 eV. Made ten times faster both ways, it raises the growth a few cycles later from 0.072 to 0.14, the most of 17 tried that pile up no residue. Over the last 20 of 200 more cycles the mean growth is 0.14 with that haste, and 0.072 without."}}, "r²SCAN+rVV10": {"outcomes": {"50 to 275 °C": "no growth of TiN", "300 °C": "no growth of TiN, with solid C favoured", "325 to 375 °C": "self-limited growth, with solid C favoured", "400 to 550 °C": "self-limited growth", "575 to 650 °C": "unlimited growth, with solid TiC favoured"}, "°C": [100, 150, 200, 250, 300, 350, 400], "Ti in a cycle": [0, 0, 0, 0, 0.035, 0.68, 1.8], "N in a cycle": [0, 0, 0, 0, 0.035, 0.68, 1.8], "Ti from the precursor alone, with no sink for its carbon": [0, 0, 0, 0, 0, 0, 0], "Ti from the precursor alone, if its residues can form solids, and its carbon graphite, with no barrier": [0, 0, 0, 0, 0, 0, 0], "C left in broken ligands by its first dose": [0.24, 0.22, 0.21, 0.2, 0.17, 0.71, 3.8], "at_300_°C_where_the_cycles_give_no_growth": {"left_on_each_nm2": {"Ti(N(CH3)2)CpN*": 1.3, "(Cp)*": 0.73, "NH*": 0.44, "TiCpN*": 0.097}, "most_limiting_step": "Ti(N(CH3)2)Cp(NH)* → TiCp(NH)* + N(CH3)2*, in the dose and purge of NH3. Its barrier on the bare face is 1.87 eV. Made ten times faster both ways, it raises the growth a few cycles later from 0.035 to 0.092, the most of 22 tried that pile up no residue. Over the last 20 of 200 more cycles the mean growth is 0.069 with that haste, and 0.035 without."}}, "optB88-vdW": {"outcomes": {"50 to 250 °C": "no growth of TiN", "275 °C": "no growth of TiN, with solid C favoured", "300 to 350 °C": "self-limited growth, with solid C favoured", "375 °C": "self-limited growth", "400 to 550 °C": "unlimited growth, with solid TiC favoured", "575 to 650 °C": "unlimited growth"}, "°C": [100, 150, 200, 250, 300, 350, 400], "Ti in a cycle": [0, 0, 0, 0.0099, 0.28, 1.2, 1.4], "N in a cycle": [0, 0, 0, 0.0099, 0.28, 1.2, 1.4], "Ti from the precursor alone, with no sink for its carbon": [0, 0, 0, 0, 0, 0.075, 0.73], "Ti from the precursor alone, if its residues can form solids, and its carbon graphite, with no barrier": [0, 0, 0, 0, 0, 0.075, 0.73], "C left in broken ligands by its first dose": [0, 0, 0.0063, 0.014, 0.17, 0.073, 0.18], "at_275_°C_where_the_cycles_give_no_growth": {"left_on_each_nm2": {"(Cp)*": 1.3, "Ti(N(CH3)2)CpN*": 0.85, "NH*": 0.13, "Ti(N(CH3)2)Cp(NH)*": 0.064}, "most_limiting_step": "TiCpN* → TiN* + (Cp)*, in the dose and purge of H2. Its barrier on the bare face is 1.55 eV. Made ten times faster both ways, it raises the growth a few cycles later from 0.058 to 0.1, the most of 21 tried that pile up no residue. Over the last 20 of 200 more cycles the mean growth is 0.095 with that haste, and 0.058 without."}}, "RPBE": {"outcomes": {"50 to 650 °C": "no growth of TiN"}, "°C": [100, 150, 200, 250, 300, 350, 400], "Ti in a cycle": [0, 0, 0, 0, 0, 0, 0], "N in a cycle": [0, 0, 0, 0, 0, 0, 0], "Ti from the precursor alone, with no sink for its carbon": [0, 0, 0, 0, 0, 0, 0], "Ti from the precursor alone, if its residues can form solids, and its carbon graphite, with no barrier": [0, 0, 0, 0, 0, 0, 0], "C left in broken ligands by its first dose": [0, 0, 0, 0, 0, 0, 0], "at_400_°C_where_the_cycles_give_no_growth": {"left_on_each_nm2": {}}}, "rev-vdW-DF2, if every adsorbate crowds every other": {"50 to 300 °C": "no growth of TiN", "325 to 375 °C": "self-limited growth", "400 to 450 °C": "unlimited growth, with solid TiC favoured", "475 to 600 °C": "unlimited growth", "625 to 650 °C": "no growth of TiN"}}, "one_simulated_cycle": {"about": "Cycle 5 of rev-vdW-DF2's simulation at 350 °C, on each nm². Only the largest amounts are given.", "doses": [{"dose": "Ti(N(CH3)2)3Cp", "gases_given_off_less_taken_up": {"CH3NCH2(g)": 0.74, "Ti(N(CH3)2)3Cp(g)": -0.37, "H2(g)": 0.34, "CpH(g)": 0.067}, "left_after_its_purge": {"Ti(N(CH3)2)(Cp)*": 0.36}, "change_in_solids": {}}, {"dose": "NH3", "gases_given_off_less_taken_up": {"H2(g)": 0.5, "NH3(g)": -0.43, "CpH(g)": 0.12, "CH3NCH2(g)": 0.093, "N2(g)": 0.031}, "left_after_its_purge": {"(Cp)*": 0.27}, "change_in_solids": {"TiN(s)": 0.36}}, {"dose": "H2", "gases_given_off_less_taken_up": {"CpH(g)": 0.18, "H2(g)": -0.085, "CH3NCH2(g)": 0.0093}, "left_after_its_purge": {"(Cp)*": 0.096}, "change_in_solids": {}}]}, "simulated_window_up_to_400_°C": {"rev-vdW-DF2": "325 to 375 °C", "r²SCAN+rVV10": "400 °C", "optB88-vdW": "375 °C", "RPBE": "none", "agreement": "The functionals disagree on whether there is one.", "rev-vdW-DF2, if every adsorbate crowds every other": "325 to 375 °C", "rev-vdW-DF2, if the steps whose tops weren't found have no barrier": "325 to 375 °C", "what the precursor's own deposition leaves of each window if its carbon can also become graphite with no barrier": {"rev-vdW-DF2": "325 to 375 °C", "r²SCAN+rVV10": "400 °C", "optB88-vdW": "375 °C"}, "caveat": "Within rev-vdW-DF2's window, a long dose of the precursor by itself favours solid TiC. It might go on decomposing on that solid, which the model can't show, so a real window may end far lower.", "solids_within_a_cycle": "At 350 °C rev-vdW-DF2 favours solid C after Ti(N(CH3)2)3Cp, by 0.63 eV an atom. The model keeps such atoms on top, for another dose to remove, so a real film may be less pure, or that solid.", "self-limited growth, without the window's other conditions": {"rev-vdW-DF2": "325 to 375 °C", "r²SCAN+rVV10": "325 to 400 °C", "optB88-vdW": "300 to 375 °C", "RPBE": "none"}}}